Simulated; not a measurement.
{"formula": "Sc11Pt4Au9", "space_group": "Cmmm", "property": "electric field gradients and quadrupole couplings", "method": {"name": "r²SCAN", "program": "dft", "known_error": "These runs use's own PAW data, which differ from the ground state's."}, "notes": ["The gradients are for atoms at rest. Vzz is the tensor's principal value of largest size. A coupling is the size of eQVzz/h, for the isotope's tabulated quadrupole moment Q (Stone, IAEA, INDC(NDS)-0833, 2021). A site's number counts its element's sites in the structure's order.", "Spin–orbit coupling is left out, which can move the gradients at and beside Pt and Au. In our tests it moved some heavy elements' by next to nothing, and Bi's in Bi₂Se₃ by over half.", "We haven't compared a gradient at Pt with measurement, so the known error doesn't cover it."], "caution": "Some of these results are doubtful; see the notes after them.", "values": {"sites": {"Sc1": {"Vzz_1e21_V_per_m2": -0.47, "asymmetry": 0.79, "isotope": "45Sc", "quadrupole_coupling_size_MHz": 2.5, "highest_NQR_line_MHz": 0.5}, "Sc2": {"Vzz_1e21_V_per_m2": 2.89, "asymmetry": 0.18, "isotope": "45Sc", "quadrupole_coupling_size_MHz": 15.4, "highest_NQR_line_MHz": 3.29}, "Sc3": {"Vzz_1e21_V_per_m2": -0.54, "asymmetry": 0.9, "isotope": "45Sc", "quadrupole_coupling_size_MHz": 2.89, "highest_NQR_line_MHz": 0.565}, "Sc4": {"Vzz_1e21_V_per_m2": 2.96, "asymmetry": 0.23, "isotope": "45Sc", "quadrupole_coupling_size_MHz": 15.7, "highest_NQR_line_MHz": 3.35}, "Sc5": {"Vzz_1e21_V_per_m2": 2.03, "asymmetry": 0.35, "isotope": "45Sc", "quadrupole_coupling_size_MHz": 10.8, "highest_NQR_line_MHz": 2.28}, "Pt": {"Vzz_1e21_V_per_m2": 20.7, "asymmetry": 0.15}, "Au1": {"Vzz_1e21_V_per_m2": 22.8, "asymmetry": 0.06, "Vzz_axis": "along c", "isotope": "197Au", "quadrupole_coupling_size_MHz": 302, "highest_NQR_line_MHz": 151}, "Au2": {"Vzz_1e21_V_per_m2": 10.4, "asymmetry": 0.39, "Vzz_axis": "along c", "isotope": "197Au", "quadrupole_coupling_size_MHz": 138, "highest_NQR_line_MHz": 70.5}, "Au3": {"Vzz_1e21_V_per_m2": -6.12, "asymmetry": 0.82, "Vzz_axis": "at 69° to its shortest bond (to Sc)", "isotope": "197Au", "quadrupole_coupling_size_MHz": 80.9, "highest_NQR_line_MHz": 44.8}}}, "structure": {"cell": {"a": 13.512, "b": 20.245, "c": 3.31}, "sites": [["Sc", "2a", 0, 0, 0], ["Sc", "4g", 0.2753, 0, 0], ["Sc", "4i", 0, 0.1692, 0], ["Sc", "4i", 0, 0.3637, 0], ["Sc", "8p", 0.2413, 0.1716, 0], ["Pt", "8q", 0.1524, 0.4034, 0.5], ["Au", "2c", 0.5, 0, 0.5], ["Au", "8q", 0.11, 0.2595, 0.5], ["Au", "8q", 0.1267, 0.0787, 0.5]], "relaxed_in": "r²SCAN", "starting_structure": "a calculated one from the Alexandria database"}, "ground_state": {"method": "r²SCAN", "program": "dft", "energy_above_hull_meV_per_atom": 33, "magnetic_order": "none"}, "notes_on_the_results": {"notes": ["At Au2, a coarser mesh of k-points changes the gradient by 5%.", "At Au3, a coarser mesh of k-points changes the gradient by 17%.", "By Löwdin's projections in the DFT code, Au1's d orbitals hold 9.71 electrons, and dxy + dx²−y² − (dxz + dyz)/2 − dz² is −0.07, with z along the axis of Vzz; Au2's d orbitals hold 9.61 electrons, and dxy + dx²−y² − (dxz + dyz)/2 − dz² is −0.01, with z along the axis of Vzz; Au3's d orbitals hold 9.61 electrons, and dxy + dx²−y² − (dxz + dyz)/2 − dz² is 0.00, with z along the axis of Vzz. These counts move charge from anions to cations, so they compare only between sites with like neighbours, and to about 0.03 electron. A positive imbalance makes Vzz more positive, but uneven p orbitals, which aren't counted, often outweigh it.", "The gradient at Pt is what is left of large parts that cancel.", "The gradient at Au1, Au2 and Au3 is less sure than the known error says. Those of linear gold(I) were 11 to 38% too small, and those of square-planar gold(III) up to 1.9 mm/s off, most of all where the measured one is near zero.", "At Sc1, Sc2, Sc3, Sc4, Sc5 and Pt, a coarser mesh of k-points may change the gradient by up to a quarter, or by 0.04 × 10²¹ V/m² where it is small.", "Where the asymmetry is near 1, Vzz's sign and axis say little."]}, "run_times": {"this_property": ["r²SCAN single point with electric field gradients (24 atoms, 480 k-points): 38 s on 16 vCPUs (Intel Xeon).", "r²SCAN single point with electric field gradients on a coarser k-mesh as a check (24 atoms, 192 k-points): 3.9 min on 4 vCPUs (Intel Xeon).", "r²SCAN single point (24 atoms, 192 k-points): 86 s on 16 vCPUs (Intel Xeon).", "Together these used 49 vCPU-minutes."]}}